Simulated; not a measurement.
{"material": "V₃Pt on GaN(10-10)", "family": "contacts to nitride semiconductors", "design": {"semiconductor": "GaN", "face": "(10-10)", "contact": "V3Pt"}, "name": "V₃Pt on GaN(10-10)", "semiconductor": "GaN", "semiconductor_face": "(10-10)", "contact": "V3Pt", "contact_structure": "relaxed from COD 1538794", "contact_space_group": "Pm-3n", "spin": "none, so any magnetic order is left out", "terminating_element": null, "segregated_element": null, "method": "Periodic cells of alternating semiconductor and contact, each with two interfaces and its own orientation of the contact, which takes the strain. The learned potential PET-MAD chose each cell's endings and arrangement. Our DFT code then relaxed all but the semiconductor's middle in r²SCAN (PAW, 480 eV). A barrier joins r²SCAN's Fermi level to the bulk's HSE06 band edges through the electrostatic potential in that middle, with spin–orbit coupling in the valence edge. It and the interface energy are means of the cell's two interfaces. The interface energy is against the bulk semiconductor and the strained contact, whose strain energy is the learned potential's, at the chemical potentials given, which are in the middle of any range that is left free, and against the pure element for any added atoms. That with no reservoir has each cell at the potentials that favour it least, of those that the two crystals allow. A relaxation has settled once its forces are under 0.12 eV/Å and the next step promises under 0.03 eV, or once they are under 0.35 eV/Å and two steps have gained under 0.03 eV.", "check_against_measurements": {"summary": "This method failed its comparison with measurements on such contacts. Against published electron barriers of 13 contacts on GaN and AlN, it was 1.16 eV off (root mean square), though studies of n-type and p-type layers differ by more than that among themselves. Within one study, the difference between two contacts was 1.00 eV off, which is worse than the 0.42 eV of predicting none. AlGaN₂, BN, most compounds and interface energies are unchecked. That comparison came before the search was made to favour stoichiometric faces, and a rerun of most of its cases was still worse than predicting none. The calculated gaps of GaN and AlN are 3.15 and 5.61 eV, against a measured 3.43 (Liu et al., MRS Proceedings) and 6.02 (Physical Review B 82, 075208, 2010). So these values are this method's, and aren't known to be a real contact's.", "properties": {}}, "notes": ["with one cell, the barrier is that of the arrangement found, and another search could give a different one", "every interface is clean and at 0 K; the search lets the outer 3 to 4 Å of each crystal mix, which for a reactive metal can take up most or all of the contact, as that may be only 11 Å thick", "the search is short and can miss the lowest arrangement, and the barriers have no image lowering or band bending", "the k-mesh is shifted to leave out the zone's centre, so states at a band's very edge aren't sampled; a negative barrier means that the Fermi level lies in the band, and its size is rough", "VASP supplied the band edges' small steps from the k-mesh to the true extrema, and the spin–orbit shift", "in choosing the cells, any more or less N than a stoichiometric face has was priced at whichever end of the semiconductor's range of chemical potentials favours it least"], "electron_barrier_eV": 0.79, "hole_barrier_eV": 2.36, "hse06_band_gap_eV": 3.15, "interface_energy_J_per_m2": 1.85, "interface_energy_with_no_reservoir_J_per_m2": 1.96, "values_are": "means over the cells", "cells_without_a_result": 0, "barrier_standard_error_eV": 0.27, "barrier_standard_error_is": "from the 0.27 eV by which such a contact's cells usually scatter", "chemical_potentials_against_the_elements_eV": {"Ga": -0.65, "N": -0.65, "V": -0.32, "Pt": -0.97}, "cells": [{"contact_face": "(100)", "contact_strains_percent": [2.4, -5.7], "area_angstrom2": 66.2, "formula": "Ga64N64Pt15V48", "electron_barrier_eV": 0.79, "hole_barrier_eV": 2.36, "interface_energy_J_per_m2": 1.85, "rough_electron_barriers_at_the_semiconductors_upper_and_lower_faces_from_the_field_in_its_middle_eV": [0.65, 0.92], "k_mesh": [4, 4, 1], "largest_force_eV_per_angstrom": 0.08, "relaxation_settled": true, "thickest_mixed_layer_angstrom": 0.8, "contact_atoms": 63, "contact_atoms_over_3.6_angstrom_from_the_semiconductors": 34, "structure_from_the_learned_potential": {"lattice_angstrom": [[-6.377, 0.0, 0.0], [-3.188, -10.388, 0.0], [-3.82, -2.211, 35.337]], "species": ["V", "V", "V", "V", "V", "Pt", "V", "Pt", "V", "V", "Pt", "V", "V", "N", "V", "V", "V", "V", "N", "Ga", "Ga", "Ga", "Ga", "N", "N", "Ga", "Ga", "N", "N", "N", "Ga", "N", "Ga", "N", "N", "Ga", "N", "N", "Ga", "Ga", "Ga", "Ga", "N", "Ga", "N", "Ga", "N", "Ga", "N", "Ga", "N", "Ga", "N", "Ga", "N", "Ga", "N", "Ga", "N", "Ga", "N", "Ga", "N", "Ga", "N", "Ga", "N", "Ga", "N", "Ga", "N", "Ga", "N", "Ga", "N", "Ga", "N", "Ga", "N", "Ga", "N", "Ga", "N", "Ga", "N", "Ga", "N", "Ga", "N", "Ga", "N", "Ga", "N", "Ga", "N", "Ga", "N", "Ga", "N", "Ga", "N", "Ga", "N", "Ga", "N", "Ga", "Ga", "Ga", "N", "Ga", "N", "N", "N", "Ga", "N", "N", "N", "Ga", "N", "Ga", "Ga", "N", "Ga", "Ga", "Ga", "Ga", "N", "N", "N", "Ga", "N", "N", "Ga", "Ga", "N", "N", "Ga", "N", "Ga", "Ga", "N", "N", "Ga", "Ga", "N", "V", "V", "V", "Pt", "Pt", "V", "Pt", "V", "V", "V", "V", "V", "V", "V", "V", "V", "V", "V", "V", "Pt", "Pt", "Pt", "V", "V", "V", "V", "V", "V", "Pt", "Pt", "Pt", "V", "V", "V", "V", "V", "V", "V", "V", "V", "V", "V", "V", "Pt", "Pt", "Pt"], "cartesian_positions_angstrom": [[-4.63, -7.029, -13.204], [-4.558, -0.156, -12.962], [-1.467, -3.543, -12.931], [-5.441, -9.686, -12.121], [-3.808, -4.407, -12.079], [-3.012, -8.776, -12.005], [-2.241, -6.228, -12.005], [-6.255, -5.302, -11.974], [-6.954, -7.974, -11.783], [-5.373, -2.642, -11.7], [-2.947, -1.827, -11.665], [-0.462, -1.002, -11.388], [-4.564, -6.948, -10.879], [-3.221, -5.546, -10.476], [-7.652, -10.167, -10.281], [-1.756, -4.282, -10.244], [-4.748, -9.47, -9.885], [-4.849, -4.634, -9.75], [-9.414, -10.166, -9.399], [-2.754, -7.831, -9.316], [-3.369, -2.538, -9.217], [-6.307, -2.45, -9.214], [-6.489, -7.663, -9.204], [-6.608, -4.498, -9.096], [-6.329, -9.827, -9.028], [-3.21, -5.163, -7.432], [-6.342, -0.048, -7.369], [-3.114, -7.146, -7.438], [-6.389, -1.975, -7.342], [-3.212, -1.936, -7.336], [-6.439, -5.203, -7.285], [-6.376, -7.141, -7.334], [-3.174, -0.02, -7.223], [-4.724, -9.742, -6.447], [-4.803, -4.565, -6.443], [-4.731, -7.781, -6.499], [-7.985, -9.745, -6.426], [-1.653, -4.559, -6.421], [-1.618, -2.612, -6.446], [-4.793, -2.616, -6.424], [-7.964, -7.79, -6.414], [-1.605, -5.195, -4.576], [-7.971, -7.148, -4.594], [-4.779, -5.21, -4.582], [-4.774, -7.162, -4.636], [-7.979, -10.391, -4.573], [-4.785, -1.957, -4.603], [-4.769, -10.384, -4.584], [-1.596, -1.955, -4.614], [-3.188, -7.789, -3.682], [-3.188, -9.746, -3.682], [-6.377, -7.789, -3.682], [-6.377, -9.746, -3.682], [-6.377, -2.595, -3.682], [-6.377, -4.552, -3.682], [-3.188, -2.595, -3.682], [-3.188, -4.552, -3.682], [-6.377, -5.192, -1.841], [-6.377, -7.148, -1.841], [-3.188, -5.192, -1.841], [-3.188, -7.148, -1.841], [-6.377, -10.386, -1.841], [-3.188, -1.955, -1.841], [-3.188, -10.386, -1.841], [-6.377, -1.955, -1.841], [-7.971, -7.789, -0.92], [-7.971, -9.746, -0.92], [-4.783, -7.789, -0.92], [-4.783, -9.746, -0.92], [-4.783, -2.595, -0.92], [-4.783, -4.552, -0.92], [-1.594, -2.595, -0.92], [-1.594, -4.552, -0.92], [-4.783, -5.192, 0.92], [-4.783, -7.148, 0.92], [-1.594, -5.192, 0.92], [-7.971, -7.148, 0.92], [-4.783, -10.386, 0.92], [-1.594, -1.955, 0.92], [-7.971, -10.386, 0.92], [-4.783, -1.955, 0.92], [-6.377, -7.789, 1.841], [-6.377, -9.746, 1.841], [-3.188, -7.789, 1.841], [-3.188, -9.746, 1.841], [-3.188, -2.595, 1.841], [-3.188, -4.552, 1.841], [-6.377, -2.595, 1.841], [-6.377, -4.552, 1.841], [-3.188, -5.192, 3.682], [-3.188, -7.148, 3.682], [-6.377, -5.192, 3.682], [-6.377, -7.148, 3.682], [-3.188, -10.386, 3.682], [-6.377, -1.955, 3.682], [-6.377, -10.386, 3.682], [-3.188, -1.955, 3.682], [-4.781, -7.794, 4.591], [-4.786, -9.75, 4.61], [-7.971, -7.784, 4.594], [-7.972, -9.738, 4.595], [-1.594, -2.594, 4.596], [-1.596, -4.551, 4.61], [-4.778, -2.598, 4.575], [-4.783, -4.551, 4.597], [-4.783, -5.2, 6.417], [-4.791, 0.01, 6.416], [-7.974, -5.189, 6.443], [-4.762, -1.945, 6.41], [-1.605, 0.002, 6.444], [-4.779, -7.153, 6.444], [-7.972, -7.144, 6.451], [-1.585, -1.958, 6.457], [-6.331, -2.601, 7.308], [-6.365, -4.553, 7.356], [-3.192, -9.742, 7.353], [-3.207, -4.548, 7.364], [-3.197, -2.591, 7.341], [-6.403, -9.751, 7.369], [-6.373, -7.794, 7.345], [-3.188, -7.789, 7.357], [-6.266, -1.962, 9.15], [-6.338, -5.202, 9.18], [-6.368, -0.003, 9.172], [-3.246, -5.191, 9.183], [-3.263, 0.004, 9.203], [-6.35, -7.141, 9.195], [-3.188, -1.96, 9.222], [-3.184, -7.134, 9.229], [-1.509, -2.609, 9.919], [-1.597, -4.564, 10.012], [-4.819, -9.728, 10.014], [-7.939, -7.764, 10.083], [-4.772, -7.777, 10.139], [-8.036, -9.724, 10.158], [-4.808, -4.558, 10.211], [-4.75, -2.595, 10.223], [-1.13, -1.881, 11.673], [-1.69, 0.052, 11.798], [-1.807, -5.003, 11.832], [-4.914, -7.142, 11.979], [-7.704, -7.616, 12.042], [-4.849, -5.16, 12.116], [-8.377, -9.593, 12.147], [-4.517, -2.181, 12.213], [-2.597, -2.535, 12.564], [-6.276, -1.548, 13.059], [-6.158, -8.102, 13.069], [-6.833, -4.147, 13.762], [-3.731, -7.44, 13.716], [-7.733, -6.684, 13.789], [-3.571, -0.354, 13.72], [-2.932, -4.826, 14.014], [-4.567, -3.1, 13.956], [-4.323, -9.95, 14.139], [-2.07, -2.323, 14.884], [-5.265, -5.825, 14.918], [-8.445, -9.231, 14.962], [-4.418, -8.378, 16.172], [-7.614, -4.914, 16.248], [-4.405, -1.456, 16.139], [-2.886, -6.604, 16.205], [-6.086, -3.159, 16.187], [-6.075, -10.08, 16.199], [-6.835, -7.516, 16.115], [-3.67, -4.027, 16.322], [-0.421, -0.653, 16.213], [-8.431, -9.252, 17.338], [-5.257, -5.775, 17.388], [-2.059, -2.33, 17.428], [-2.889, -4.921, 18.717], [-6.044, -1.497, 18.651], [-6.053, -8.391, 18.557], [-3.645, -7.511, 18.59], [-6.834, -4.047, 18.663], [-3.648, -0.602, 18.59], [-7.596, -6.644, 18.556], [-4.428, -3.175, 18.704], [-4.415, -10.104, 18.533], [-8.424, -9.244, 19.763], [-5.22, -5.767, 19.846], [-2.067, -2.343, 19.876], [-4.433, -8.403, 20.982], [-7.58, -4.915, 21.094], [-4.389, -1.497, 21.036], [-2.898, -6.617, 21.029], [-6.051, -3.204, 21.124], [-6.046, -10.098, 20.971], [-6.822, -7.509, 20.947], [-3.649, -4.051, 21.203], [-0.484, -0.571, 20.962]]}, "structure_relaxed_in_r2scan": {"lattice_angstrom": [[-6.377, 0.0, 0.0], [-3.188, -10.388, 0.0], [-3.744, -2.074, 35.364]], "species": ["V", "V", "V", "V", "V", "Pt", "V", "Pt", "V", "V", "Pt", "V", "V", "N", "V", "V", "V", "V", "N", "Ga", "Ga", "Ga", "Ga", "N", "N", "Ga", "Ga", "N", "N", "N", "Ga", "N", "Ga", "N", "N", "Ga", "N", "N", "Ga", "Ga", "Ga", "Ga", "N", "Ga", "N", "Ga", "N", "Ga", "N", "Ga", "N", "Ga", "N", "Ga", "N", "Ga", "N", "Ga", "N", "Ga", "N", "Ga", "N", "Ga", "N", "Ga", "N", "Ga", "N", "Ga", "N", "Ga", "N", "Ga", "N", "Ga", "N", "Ga", "N", "Ga", "N", "Ga", "N", "Ga", "N", "Ga", "N", "Ga", "N", "Ga", "N", "Ga", "N", "Ga", "N", "Ga", "N", "Ga", "N", "Ga", "N", "Ga", "N", "Ga", "N", "Ga", "Ga", "Ga", "N", "Ga", "N", "N", "N", "Ga", "N", "N", "N", "Ga", "N", "Ga", "Ga", "N", "Ga", "Ga", "Ga", "Ga", "N", "N", "N", "Ga", "N", "N", "Ga", "Ga", "N", "N", "Ga", "N", "Ga", "Ga", "N", "N", "Ga", "Ga", "N", "V", "V", "V", "Pt", "Pt", "V", "Pt", "V", "V", "V", "V", "V", "V", "V", "V", "V", "V", "V", "V", "Pt", "Pt", "Pt", "V", "V", "V", "V", "V", "V", "Pt", "Pt", "Pt", "V", "V", "V", "V", "V", "V", "V", "V", "V", "V", "V", "V", "Pt", "Pt", "Pt"], "cartesian_positions_angstrom": [[-4.725, -7.179, -13.231], [-4.673, -0.263, -12.98], [-1.568, -3.675, -12.918], [-5.463, -9.8, -12.132], [-3.898, -4.533, -12.131], [-3.072, -8.922, -12.015], [-2.35, -6.351, -12.042], [-6.338, -5.442, -12.017], [-7.004, -8.1, -11.727], [-5.533, -2.816, -11.776], [-3.107, -1.925, -11.721], [-0.68, -1.182, -11.814], [-4.596, -7.02, -10.889], [-3.289, -5.584, -10.508], [-7.673, -10.169, -10.255], [-1.845, -4.35, -10.264], [-4.689, -9.528, -9.864], [-4.849, -4.677, -9.706], [-9.36, -9.902, -9.165], [-2.732, -7.849, -9.308], [-3.427, -2.529, -9.249], [-6.373, -2.395, -9.303], [-6.454, -7.654, -9.218], [-6.634, -4.458, -9.14], [-6.303, -9.812, -9.023], [-3.215, -5.154, -7.487], [-6.334, -0.025, -7.297], [-3.108, -7.147, -7.433], [-6.399, -1.955, -7.377], [-3.221, -1.944, -7.353], [-6.436, -5.192, -7.312], [-6.374, -7.136, -7.335], [-3.172, -0.026, -7.223], [-4.739, -9.731, -6.414], [-4.811, -4.562, -6.438], [-4.728, -7.77, -6.506], [-7.957, -9.733, -6.384], [-1.651, -4.553, -6.433], [-1.618, -2.609, -6.473], [-4.807, -2.616, -6.45], [-7.958, -7.776, -6.416], [-1.606, -5.189, -4.598], [-7.97, -7.141, -4.582], [-4.78, -5.202, -4.601], [-4.773, -7.156, -4.626], [-7.973, -10.396, -4.57], [-4.788, -1.96, -4.603], [-4.774, -10.386, -4.586], [-1.597, -1.956, -4.614], [-3.188, -7.789, -3.682], [-3.188, -9.746, -3.682], [-6.377, -7.789, -3.682], [-6.377, -9.746, -3.682], [-6.377, -2.595, -3.682], [-6.377, -4.552, -3.682], [-3.188, -2.595, -3.682], [-3.188, -4.552, -3.682], [-6.377, -5.192, -1.841], [-6.377, -7.148, -1.841], [-3.188, -5.192, -1.841], [-3.188, -7.148, -1.841], [-6.377, -10.386, -1.841], [-3.188, -1.955, -1.841], [-3.188, -10.386, -1.841], [-6.377, -1.955, -1.841], [-7.971, -7.789, -0.92], [-7.971, -9.746, -0.92], [-4.783, -7.789, -0.92], [-4.783, -9.746, -0.92], [-4.783, -2.595, -0.92], [-4.783, -4.552, -0.92], [-1.594, -2.595, -0.92], [-1.594, -4.552, -0.92], [-4.783, -5.192, 0.92], [-4.783, -7.148, 0.92], [-1.594, -5.192, 0.92], [-7.971, -7.148, 0.92], [-4.783, -10.386, 0.92], [-1.594, -1.955, 0.92], [-7.971, -10.386, 0.92], [-4.783, -1.955, 0.92], [-6.377, -7.789, 1.841], [-6.377, -9.746, 1.841], [-3.188, -7.789, 1.841], [-3.188, -9.746, 1.841], [-3.188, -2.595, 1.841], [-3.188, -4.552, 1.841], [-6.377, -2.595, 1.841], [-6.377, -4.552, 1.841], [-3.188, -5.192, 3.682], [-3.188, -7.148, 3.682], [-6.377, -5.192, 3.682], [-6.377, -7.148, 3.682], [-3.188, -10.386, 3.682], [-6.377, -1.955, 3.682], [-6.377, -10.386, 3.682], [-3.188, -1.955, 3.682], [-4.78, -7.796, 4.595], [-4.786, -9.752, 4.613], [-7.972, -7.785, 4.598], [-7.972, -9.74, 4.594], [-1.595, -2.592, 4.605], [-1.595, -4.549, 4.604], [-4.779, -2.598, 4.583], [-4.783, -4.551, 4.589], [-4.782, -5.202, 6.417], [-4.793, 0.006, 6.428], [-7.972, -5.19, 6.446], [-4.766, -1.947, 6.408], [-1.609, -0.002, 6.463], [-4.775, -7.157, 6.433], [-7.971, -7.147, 6.442], [-1.587, -1.96, 6.458], [-6.333, -2.601, 7.325], [-6.362, -4.553, 7.341], [-3.192, -9.746, 7.36], [-3.206, -4.547, 7.349], [-3.203, -2.589, 7.357], [-6.409, -9.757, 7.38], [-6.37, -7.801, 7.341], [-3.185, -7.794, 7.362], [-6.271, -1.957, 9.154], [-6.329, -5.21, 9.178], [-6.369, 0.002, 9.206], [-3.243, -5.194, 9.182], [-3.283, 0.01, 9.248], [-6.336, -7.146, 9.161], [-3.197, -1.953, 9.217], [-3.181, -7.135, 9.21], [-1.519, -2.626, 9.925], [-1.589, -4.575, 9.992], [-4.823, -9.741, 10.025], [-7.925, -7.758, 10.071], [-4.769, -7.793, 10.127], [-8.058, -9.693, 10.217], [-4.802, -4.568, 10.193], [-4.754, -2.611, 10.238], [-1.148, -1.945, 11.676], [-1.662, 0.016, 11.813], [-1.779, -5.072, 11.811], [-4.88, -7.188, 11.95], [-7.611, -7.336, 11.944], [-4.785, -5.227, 12.117], [-8.474, -9.533, 12.277], [-4.539, -2.172, 12.192], [-2.633, -2.522, 12.601], [-6.27, -1.632, 13.047], [-6.111, -8.081, 13.056], [-6.854, -4.162, 13.798], [-3.742, -7.53, 13.8], [-7.795, -6.72, 13.682], [-3.489, -0.283, 13.697], [-2.952, -4.819, 13.99], [-4.561, -3.106, 13.985], [-4.24, -10.07, 14.152], [-2.075, -2.321, 14.933], [-5.305, -5.828, 14.927], [-8.42, -9.213, 14.979], [-4.455, -8.388, 16.201], [-7.65, -4.929, 16.237], [-4.413, -1.43, 16.107], [-2.931, -6.617, 16.18], [-6.089, -3.169, 16.223], [-6.093, -10.074, 16.203], [-6.856, -7.508, 16.097], [-3.685, -4.04, 16.313], [-0.427, -0.684, 16.254], [-8.436, -9.243, 17.397], [-5.265, -5.785, 17.406], [-2.093, -2.345, 17.43], [-2.882, -4.933, 18.704], [-6.061, -1.487, 18.668], [-6.076, -8.381, 18.56], [-3.663, -7.511, 18.606], [-6.847, -4.057, 18.654], [-3.654, -0.594, 18.593], [-7.627, -6.642, 18.544], [-4.425, -3.193, 18.698], [-4.419, -10.126, 18.557], [-8.44, -9.24, 19.768], [-5.245, -5.764, 19.853], [-2.083, -2.338, 19.882], [-4.449, -8.4, 21.003], [-7.611, -4.916, 21.095], [-4.41, -1.483, 21.02], [-2.914, -6.622, 21.04], [-6.078, -3.183, 21.08], [-6.053, -10.104, 21.005], [-6.836, -7.505, 20.944], [-3.663, -4.058, 21.164], [-0.505, -0.569, 20.991]]}}], "notes_on_the_results": {"notes": ["the search could add or remove atoms at the chemical potentials given, as if from a reservoir, and the interface energy includes what that gained; had the two crystals been their only source, with pure elements left over, the same cells would give 1.96 J/m², or less if those elements reacted in turn"]}, "run_times": ["structure search with the learned potential PET-MAD (191 atoms): 1,138 s on 16 vCPUs (AMD EPYC).", "r²SCAN relaxation in our DFT code (191 atoms): 557 s on 16 vCPUs (AMD EPYC).", "r²SCAN single point in our DFT code (191 atoms): 2,454 s on 16 vCPUs (AMD EPYC)."]}